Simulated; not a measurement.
{"formula": "ScZr2Zn", "space_group": "I4/mmm", "property": "relaxed structure and formation energy", "method": {"name": "r²SCAN", "program": "dft", "known_error": "On alloys and other crystals with few anions or none in our tests, it missed measured formation enthalpies by 0.05 eV per atom and volumes by 1.5% on average. Its competing phases and elements may have used any of our builds. Put on one zero, their energies agreed within 0.13 meV per atom in nine of ten, but about one magnetic run in fifty ended in another state."}, "notes": ["A learned potential took the relaxation's first steps, and DFT finished it. No distortion of lower symmetry was looked for, except any that an order of spins or orbitals brings, so the crystal may be unstable against one.", "The hull is built from a list of measured and predicted phases of these elements, in the same method. Most of those were relaxed by a learned potential and then loosely by DFT, which in a few left the potential's cell as it was.", "In our tests the cohesive energies of 22 transition metals missed by 0.4 eV per atom on average, and a compound carries its elements' errors in proportion.", "The states at the Fermi level are averaged over about 0.1 eV.", "A label such as Zr1 counts that element's sites, in the structure's order.", "The formation energy is relative to hcp Sc (ferromagnetic in r²SCAN, unlike the real metal; the moments lower that metal by about 40 meV per Sc atom), ω-Zr (lower in r²SCAN than its usual form) and hcp Zn.", "Our list of phases has no other structure of this formula, so none was compared."], "values": {"formation_energy_eV_per_atom": -0.167, "energy_above_hull_meV_per_atom": 37, "cohesive_energy_eV_per_atom": 4.39, "band_gap_eV": 0.0, "states_at_fermi_level_per_eV_per_atom": 0.75, "unenhanced_sommerfeld_coefficient_mJ_per_K2_per_mol_of_atoms": 1.76, "density_g_per_cm3": 5.79, "volume_Å3_per_atom": 20.99, "magnetic_order": "none", "dimensions_of_bonding": 3, "is_polar": false, "nearest_neighbours_Å": {"Sc–Zn": 2.89, "Zr–Zn": 2.92, "Zr–Zr": 3.17}, "neighbours": {"Sc": "4 Zn at 2.89 Å and 9 Zr (4 at 3.21, 4 at 3.24 and 1 at 3.58 Å)", "Zr1": "8 Zr (4 at 3.17 and 4 at 3.24 Å) and 4 Sc at 3.21 Å [cuboctahedron]", "Zr2": "4 Zn at 2.92 Å, 4 Zr at 3.17 Å and 5 Sc (4 at 3.24 and 1 at 3.58 Å)", "Zn": "4 Sc at 2.89 Å, 4 Zr at 2.92 Å and 4 Zn at 3.24 Å [distorted cuboctahedron]"}, "lowest_mixture_of_other_formulas": [{"formula": "ScZr8", "space_group": "P6/mmm", "share_of_atoms": 0.5, "formation_energy_eV_per_atom": -0.02, "structure_is_by_analogy": true}, {"formula": "ScZn", "space_group": "Pm-3m", "share_of_atoms": 0.389, "formation_energy_eV_per_atom": -0.407, "structure_is_from": "the Materials Project"}, {"formula": "ZrZn", "space_group": "Pm-3m", "share_of_atoms": 0.111, "formation_energy_eV_per_atom": -0.322, "structure_is_from": "the Materials Project"}], "energy_above_that_mixture_meV_per_atom": 37}, "structure": {"cell": {"a": 4.576, "c": 16.036}, "sites": [["Sc", "4e", 0, 0, 0.14], ["Zr", "4c", 0, 0.5, 0], ["Zr", "4e", 0, 0, 0.3634], ["Zn", "4d", 0, 0.5, 0.25]], "relaxed_in": "r²SCAN", "before_relaxation": {"source": "a calculated one from the Alexandria database", "space_group": "I4/mmm", "cell": {"a": 4.566, "c": 16.197}, "sites": [["Sc", "4e", 0, 0, 0.1381], ["Zr", "4c", 0, 0.5, 0], ["Zr", "4e", 0, 0, 0.3646], ["Zn", "4d", 0, 0.5, 0.25]]}}, "notes_on_the_results": {"notes": ["No lower state came from starting with parallel or opposed spins."]}, "run_times": {"relaxation_and_ground_state": ["The learned potential PET-MAD, first guess at the structure, which DFT may not use (8 atoms): 11 s on 4 vCPUs (AMD EPYC).", "r²SCAN single point, 10 runs: from 5 s (8 atoms, 243 k-points, light settings) to 35 s (16 atoms, 128 k-points, spin-polarised, light settings) on 4 vCPUs, summing to 2.7 min.", "r²SCAN single point, 2 runs (16 atoms, 128 k-points, spin-polarised, light settings): 14 to 16 s each on 16 vCPUs (AMD EPYC).", "r²SCAN relaxation (8 atoms, 243 k-points, 5 steps): 15 s on 4 vCPUs (AMD EPYC).", "r²SCAN single point with band energies (8 atoms, 288 k-points, bands at 128 k-points): 17 s on 4 vCPUs (AMD EPYC).", "Together these used 22 vCPU-minutes."]}}